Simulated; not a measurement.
{"formula": "CuAu8Sn2", "space_group": "Immm", "property": "Mössbauer parameters", "of": {"nucleus": "119Sn"}, "method": {"name": "r²SCAN", "program": "dft", "known_error": "In our tests its isomer shifts missed 27 measured ones by 0.12 mm/s on average, and its splittings were typically a quarter off, and too large for tin(II)."}, "notes": ["The parameters are for atoms at rest. Velocities are for the γ ray of 23.87 keV. The splitting has the sign of eQVzz, for the excited level's tabulated quadrupole moment Q of −132 mb (Stone, IAEA, INDC(NDS)-0833, 2021).", "The isomer shift is against CaSnO₃ or SnO₂, from the density at the nucleus by a straight line that is fitted to the measured shifts of 27 sites. How well it ranks similar crystals hasn't been tested.", "Spin–orbit coupling is left out, which can move the gradients at and beside Au and Sn. In our tests it moved some heavy elements' by next to nothing, and Bi's in Bi₂Se₃ by over half."], "structure": {"cell": {"a": 4.253, "b": 7.639, "c": 12.829}, "sites": [["Cu", "2a", 0, 0, 0], ["Au", "4h", 0, 0.2875, 0.5], ["Au", "4j", 0.5, 0, 0.1915], ["Au", "8l", 0, 0.2421, 0.1473], ["Sn", "4i", 0, 0, 0.3538]], "relaxed_in": "r²SCAN", "starting_structure": "a calculated one from the Alexandria database"}, "values": {"sites": {"Sn": {"isomer_shift_mm_per_s": 2.35, "quadrupole_splitting_mm_per_s": -0.5, "Vzz_1e21_V_per_m2": 5.83, "asymmetry": 0.44, "Vzz_axis": "along c"}}}, "ground_state": {"method": "r²SCAN", "program": "dft", "energy_above_hull_meV_per_atom": 41, "magnetic_order": "none"}, "notes_on_the_results": {"notes": ["By Löwdin's projections, Sn's valence shell holds 1.72 s and 2.79 p electrons, of which the p orbital along the axis of Vzz holds 0.88 electrons, and the two across it 0.95 each on average. These counts move charge from anions to cations, so they compare only between sites with like neighbours, and to about 0.03 electron. In our tests an imbalance of under 0.2 electron followed the gradient poorly. In a few test crystals an s electron was worth about +3.6 mm/s of shift, and a p electron −0.4."]}, "run_times": {"this_property": ["r²SCAN single point with electric field gradients, 2 runs (11 atoms): 16 s (480 k-points) and 26 s (960 k-points) on 16 vCPUs (Intel Xeon).", "r²SCAN single point (11 atoms, 480 k-points): 27 s on 16 vCPUs (Intel Xeon).", "Together these used 18 vCPU-minutes."]}}